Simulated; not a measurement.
{"formula": "Na4Al3Ge3O12Br", "space_group": "P-43n", "property": "phonon spectrum", "method": {"name": "harmonic phonons by finite displacements in r²SCAN", "program": "The DFT code for the forces and phonopy 4.13 for the interpolation, with our own scripts for the force constants and sums", "known_error": "In our tests of r²SCAN on insulators without moments, the highest optical frequency at Γ, without any longitudinal shift, was typically 1.3% from the measured one (91 crystals) and the entropy at 298 K 1.2% (62), with nine in ten within about 6 and 4%, but one soft polar mode was 30% too low."}, "notes": ["The force constants are from frozen waves at 4 distinct wavevectors, on a superlattice that is at least 18 Å across.", "The LO–TO splitting is from Born charges and ε∞ found by perturbation theory with r²SCAN.", "The sums over the modes are given whether or not the crystal survives to each temperature, and leave out anharmonicity and thermal expansion.", "An instability between the calculated wavevectors could be missed, as could a weak one to a uniform strain.", "The Debye temperature is that of a Debye spectrum with the same mean frequency, and can lie far from the usual one, which rests on the sound waves.", "The dispersion's lines are in the reciprocal axes of the conventional cell, and run from Γ up to the wave that doubles the primitive cell. A point with * is interpolated, which is least sure for the lowest branches, and can make a real mode imaginary. At ζ = 0 the longitudinal modes have their shift for that direction. Only the lowest and the highest modes are listed, and … stands for the rest.", "The remaining notes are on the crystal's structure and ground state.", "The gap in r²SCAN is typically 20 to 30% too narrow, by our tests."], "values": {"has_imaginary_modes": false, "highest_frequency_cm-1": 955, "optical_frequencies_at_gamma_cm-1": [55, 55, 55, 69, 69, 69, 84, 84, 84, 99, 99, 99, 104, 104, 104, 106, 106, 106, 127, 127, 144, 144, 144, 147, 155, 155, 155, 170, 175, 175, 175, 175, 175, 175, 176, 176, 176, 181, 181, 194, 194, 194, 197, 208, 208, 208, 214, 214, 214, 221, 221, 227, 227, 227, 248, 248, 251, 252, 252, 252, 264, 264, 264, 289, 289, 289, 311, 311, 311, 313, 328, 328, 348, 348, 348, 349, 349, 349, 356, 356, 356, 381, 381, 381, 425, 425, 449, 456, 471, 471, 489, 489, 489, 543, 543, 571, 571, 571, 580, 580, 580, 599, 611, 611, 611, 634, 634, 634, 636, 636, 636, 827, 847, 847, 847, 849, 849, 849, 863, 863, 863, 863, 863, 863, 906, 907, 907, 918, 918, 918, 940, 940, 955, 955, 955], "frequencies_at_zone_boundary_cm-1": {"M": [43, 44, 56, 56, 59, 59, 60, 60, 75, 75, 78, 81, 88, 90, 90, 94, 116, 116, 126, 127, 127, 129, 134, 138, 138, 143, 143, 143, 151, 151, 157, 164, 166, 170, 175, 175, 175, 176, 178, 180, 182, 182, 184, 184, 190, 201, 201, 209, 209, 215, 216, 216, 218, 218, 222, 244, 245, 245, 245, 251, 260, 268, 269, 269, 272, 274, 285, 287, 290, 295, 295, 313, 321, 323, 323, 330, 333, 341, 341, 359, 359, 360, 363, 363, 379, 405, 423, 423, 431, 435, 462, 468, 474, 474, 484, 495, 538, 560, 562, 562, 565, 588, 591, 593, 595, 595, 609, 615, 617, 617, 642, 642, 657, 657, 838, 838, 841, 841, 848, 848, 862, 862, 864, 864, 865, 865, 904, 910, 914, 914, 914, 918, 934, 939, 950, 951, 951, 954], "X": [50, 50, 52, 52, 58, 58, 72, 72, 75, 75, 91, 91, 93, 93, 93, 93, 95, 95, 106, 106, 125, 125, 127, 127, 129, 129, 164, 164, 166, 166, 168, 168, 171, 171, 173, 173, 176, 176, 176, 176, 187, 187, 190, 190, 192, 192, 198, 198, 209, 209, 216, 216, 222, 222, 224, 224, 245, 245, 252, 252, 258, 258, 266, 266, 278, 278, 283, 283, 294, 294, 296, 296, 328, 328, 336, 336, 345, 345, 352, 352, 358, 358, 361, 361, 380, 380, 412, 412, 441, 441, 463, 463, 476, 476, 493, 493, 548, 548, 565, 565, 572, 572, 584, 584, 605, 605, 610, 610, 636, 636, 639, 639, 643, 643, 835, 835, 848, 848, 848, 848, 863, 863, 863, 863, 863, 863, 906, 906, 913, 913, 918, 918, 935, 935, 950, 950, 954, 954], "R": [56, 56, 56, 56, 56, 56, 67, 67, 67, 67, 86, 86, 86, 86, 86, 86, 128, 128, 128, 128, 131, 131, 131, 131, 131, 131, 141, 141, 157, 157, 157, 157, 157, 157, 180, 180, 180, 180, 180, 180, 180, 180, 191, 191, 191, 191, 191, 191, 214, 214, 216, 216, 216, 216, 244, 244, 244, 244, 244, 244, 267, 267, 267, 267, 267, 267, 299, 299, 299, 299, 299, 299, 326, 326, 326, 326, 326, 326, 331, 331, 362, 362, 362, 362, 422, 422, 422, 422, 422, 422, 474, 474, 474, 474, 474, 474, 561, 561, 561, 561, 561, 561, 605, 605, 605, 605, 605, 605, 617, 617, 617, 617, 673, 673, 841, 841, 841, 841, 841, 841, 861, 861, 865, 865, 865, 865, 912, 912, 912, 912, 912, 912, 947, 947, 947, 947, 947, 947]}, "dispersion_cm-1": {"(ζ, 0, 0)": {"ζ = 0": [0, 0, 0, 55, 55, 55, 69, 69, 71, 84, 84, 84, 99, 99, 100, 104, 104, 106, 106, 106, 108, 127, 127, 143, 143, 144, 147, 155, 155, 155, "…", 907, 907, 918, 918, 918, 932, 940, 940, 955, 955, 955], "ζ = 1/4*": [29, 29, 47, 55, 55, 55, 67, 69, 69, 87, 88, 88, 91, 91, 97, 101, 101, 106, 107, 110, 110, 121, "…", 932, 938, 944, 954, 955, 955], "ζ = 1/2": [50, 50, 52, 52, 58, 58, 72, 72, 75, 75, 91, 91, 93, 93, 93, 93, 95, 95, 106, 106, 125, 125, 127, 127, 129, 129, 164, 164, 166, 166, "…", 913, 913, 918, 918, 935, 935, 950, 950, 954, 954]}, "(ζ, ζ, 0)": {"ζ = 0": [0, 0, 0, 55, 55, 55, 69, 69, 71, 84, 84, 84, 99, 99, 100, 104, 104, 106, 106, 106, 108, 127, 127, 143, 143, 144, 147, 155, 155, 155, "…", 907, 907, 918, 918, 918, 932, 940, 940, 955, 955, 955], "ζ = 1/4*": [31, 39, 49, 56, 59, 61, 67, 68, 75, 83, 84, 85, 87, 88, 97, 97, "…", 939, 943, 953, 955, 955], "ζ = 1/2": [43, 44, 56, 56, 59, 59, 60, 60, 75, 75, 78, 81, 88, 90, 90, 94, 116, 116, 126, 127, 127, 129, "…", 934, 939, 950, 951, 951, 954]}, "(ζ, ζ, ζ)": {"ζ = 0": [0, 0, 0, 55, 55, 55, 69, 69, 71, 84, 84, 84, 99, 99, 100, 104, 104, 106, 106, 106, 108, 127, 127, 143, 143, 144, 147, 155, 155, 155, "…", 907, 907, 918, 918, 918, 932, 940, 940, 955, 955, 955], "ζ = 1/4*": [41, 41, 50, 50, 59, 62, 66, 66, 78, 78, 85, 85, 87, 91, 93, 93, 100, 113, 113, 118, 121, 127, 127, "…", 918, 936, 941, 941, 953, 953, 955], "ζ = 1/2": [56, 56, 56, 56, 56, 56, 67, 67, 67, 67, 86, 86, 86, 86, 86, 86, 128, 128, 128, 128, 131, 131, 131, 131, 131, 131, 141, 141, 157, 157, 157, 157, 157, 157, 180, 180, 180, 180, 180, 180, 180, 180, 191, 191, 191, 191, 191, 191, 214, 214, 216, 216, 216, 216, 244, 244, 244, 244, 244, 244, 267, 267, 267, 267, 267, 267, 299, 299, 299, 299, 299, 299, "…", 841, 841, 841, 841, 841, 841, 861, 861, 865, 865, 865, 865, 912, 912, 912, 912, 912, 912, 947, 947, 947, 947, 947, 947]}}, "density_of_states": {"bin_width_cm-1": 50, "percent_of_modes": [2, 10, 8, 14, 9, 8, 6, 5, 3, 4, 1, 5, 6, 1, 0, 0, 4, 4, 7, 2]}, "mean_frequency_cm-1": 391, "mean_frequency_by_element_cm-1": {"Na": 184, "Al": 488, "Ge": 307, "O": 484, "Br": 75}, "debye_temperature_of_the_mean_frequency_K": 751, "widest_gap_cm-1": 154, "branch_groups": [{"branches": 84, "range_cm-1": [0, 365], "kinetic_energy_percent": {"O": 41, "Na": 28, "Ge": 16}}, {"branches": 6, "range_cm-1": [379, 449], "kinetic_energy_percent": {"O": 63, "Al": 26}}, {"branches": 6, "range_cm-1": [456, 495], "kinetic_energy_percent": {"O": 86, "Ge": 10}}, {"branches": 18, "range_cm-1": [538, 673], "kinetic_energy_percent": {"O": 46, "Al": 40, "Ge": 14}}, {"branches": 6, "range_cm-1": [827, 849], "kinetic_energy_percent": {"O": 82, "Al": 12}}, {"branches": 6, "range_cm-1": [861, 865], "kinetic_energy_percent": {"O": 82, "Al": 12}}, {"branches": 6, "range_cm-1": [904, 918], "kinetic_energy_percent": {"O": 92}}, {"branches": 6, "range_cm-1": [932, 955], "kinetic_energy_percent": {"O": 82, "Al": 16}}], "zero_point_energy_meV_per_atom": 72.8, "vibrational_free_energy_meV_per_atom": {"50 K": 72, "100 K": 70, "200 K": 60, "298 K": 42, "600 K": -47, "1000 K": -219}, "vibrational_entropy_J_per_K_mol_atoms": {"50 K": 1.9, "100 K": 6.0, "200 K": 14.1, "298 K": 20.7, "600 K": 35.1, "1000 K": 47.1}, "isochoric_heat_capacity_J_per_K_mol_atoms": {"50 K": 3.6, "100 K": 8.6, "200 K": 14.8, "298 K": 18.2, "600 K": 22.6, "1000 K": 24.0}, "isochoric_specific_heat_at_298_K_J_per_g_K": 0.633, "mean_on_site_force_constant_N_per_m": {"Na": 51, "Al": 467, "Ge": 637, "O": 301, "Br": 35}, "rms_displacement_along_one_axis_at_298_K_Å": {"Na": 0.132, "Al": 0.084, "Ge": 0.082, "O": 0.109, "Br": 0.157}, "rms_displacement_along_one_axis_at_0_K_Å": {"Na": 0.069, "Al": 0.045, "Ge": 0.037, "O": 0.061, "Br": 0.058}}, "structure": {"cell": {"a": 9.091}, "sites": [["Na", "8e", 0.1807, 0.1807, 0.1807], ["Al", "6c", 0.25, 0.5, 0], ["Ge", "6d", 0.25, 0, 0.5], ["O", "24i", 0.0704, 0.3559, 0.6447], ["Br", "2a", 0, 0, 0]], "relaxed_in": "r²SCAN", "starting_structure": "a measured one from the Crystallography Open Database"}, "ground_state": {"method": "r²SCAN", "program": "dft", "energy_above_hull_meV_per_atom": 0, "magnetic_order": "none"}, "notes_on_the_results": {"notes": ["The optical frequencies at Γ are without the shift of the longitudinal modes, which takes none above the highest.", "The zone's boundary is listed only where a wave doubles the cell. The softest mode there has 54% of its kinetic energy on Br, 15% on Na, 15% on O and 13% on Ge. Br moves furthest."]}, "run_times": {"this_property": ["r²SCAN single point (46 atoms, 16 k-points): 34 s on 4 vCPUs (AMD EPYC).", "r²SCAN single point, 56 runs: from 14 s (46 atoms, 16 k-points) to 41 s (92 atoms, 8 k-points) on 16 vCPUs (AMD EPYC), summing to 23 min.", "r²SCAN DFPT permittivity and Born charges with their ground state (46 atoms, 3×3×3 k-mesh, further k-points of its own for the field's response): 31 s on 16 vCPUs (AMD EPYC).", "phonopy, phonon spectrum and thermal properties from given force constants (46 atoms): 5 s on 4 vCPUs (AMD EPYC).", "phonopy, phonon density of states from given force constants (46 atoms): 3 s on 4 vCPUs (AMD EPYC).", "phonopy, phonon dispersion from given force constants (46 atoms): 3 s on 4 vCPUs (AMD EPYC).", "Together these used 6.4 vCPU-hours."]}}